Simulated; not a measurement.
{"formula": "MnSnF4", "space_group": "C2", "property": "electric field gradients and quadrupole couplings", "method": {"name": "r²SCAN+U+rVV10 (U = 1.7 eV on Mn)", "program": "dft", "known_error": "In our tests on 74 crystals, none a known magnet or with a U, 83 quadrupole couplings lay typically 10% from the measured ones, but small ones can be far off, and in four salts with nearly degenerate d orbitals Fe's Mössbauer splittings were mostly 1.6 to 3 times too large."}, "notes": ["The gradients are for atoms at rest. Vzz is the tensor's principal value of largest size. A coupling is the size of eQVzz/h, for the isotope's tabulated quadrupole moment Q (Stone, IAEA, INDC(NDS)-0833, 2021). A site's number counts its element's sites in the structure's order.", "Spin–orbit coupling is left out, which can move the gradients at and beside Sn. In our tests it moved some heavy elements' by next to nothing, and Bi's in Bi₂Se₃ by over half.", "The gradients are those of the magnetic state, whose order, uneven filling of the orbitals or slight distortion can give a site a gradient or an asymmetry that the structure's symmetry forbids. Where it makes a site's atoms differ, the largest is given. An NQR line leaves out the hyperfine field of that order, which would split it.", "The remaining notes are on the crystal's structure and ground state.", "In our tests on five chlorides and bromides, the gap in r²SCAN with a U was up to 1.5 eV too narrow. We have tested no fluoride, whose gap may be several eV too narrow.", "r²SCAN+U+rVV10 can choose the wrong magnetic order, or give one to a crystal that really has none."], "caution": "Some of these results are doubtful; see the notes after them.", "values": {"sites": {"Mn1": {"Vzz_1e21_V_per_m2": 4.85, "asymmetry": 0.4, "Vzz_axis": "at 81° to its shortest bond (to F)", "isotope": "55Mn", "quadrupole_coupling_size_MHz": 38.7, "highest_NQR_line_MHz": 11.3}, "Mn2": {"Vzz_1e21_V_per_m2": -3.44, "asymmetry": 0.16, "Vzz_axis": "at 37° to its shortest bond (to F)", "isotope": "55Mn", "quadrupole_coupling_size_MHz": 27.5, "highest_NQR_line_MHz": 8.2}, "Sn": {"Vzz_1e21_V_per_m2": -20.2, "asymmetry": 0.42}, "F1": {"Vzz_1e21_V_per_m2": -5.28, "asymmetry": 0.01}, "F2": {"Vzz_1e21_V_per_m2": -5.07, "asymmetry": 0.51}, "F3": {"Vzz_1e21_V_per_m2": 8.41, "asymmetry": 0.32}, "F4": {"Vzz_1e21_V_per_m2": -6.02, "asymmetry": 0.98}}}, "structure": {"cell": {"a": 13.244, "b": 5.507, "c": 5.222, "beta": 108.71}, "sites": [["Mn", "2a", 0, 0, 0], ["Mn", "2b", 0, 0.4553, 0.5], ["Sn", "4c", 0.2067, 0.5667, 0.2239], ["F", "4c", 0.0597, 0.7198, 0.296], ["F", "4c", 0.0808, 0.2432, 0.2954], ["F", "4c", 0.1328, 0.3985, 0.851], ["F", "4c", 0.1539, 0.8794, 0.9701]], "relaxed_in": "r²SCAN+U+rVV10 (U = 1.7 eV on Mn)", "starting_structure": "a calculated one from the Alexandria database"}, "ground_state": {"method": "r²SCAN+U+rVV10", "program": "dft", "energy_above_hull_meV_per_atom": 37, "magnetic_order": "ferrimagnetic"}, "notes_on_the_results": {"notes": ["By Löwdin's projections, Mn1's d orbitals hold 5.18 electrons, and dxy + dx²−y² − (dxz + dyz)/2 − dz² is +0.03, with z along the axis of Vzz; Mn2's d orbitals hold 5.19 electrons, and dxy + dx²−y² − (dxz + dyz)/2 − dz² is −0.02, with z along the axis of Vzz. These counts move charge from anions to cations, so they compare only between sites with like neighbours, and to about 0.03 electron. A positive imbalance makes Vzz more positive, but uneven p orbitals, which aren't counted, often outweigh it.", "Where the asymmetry is near 1, Vzz's sign and axis say little.", "The remaining notes are on the crystal's structure and ground state.", "Another structure of this formula, one from Alexandria in space group P-1, lies 23 meV per atom below the crystal.", "Its opposed Mn moments are equal, as in an antiferromagnet, and it counts as ferrimagnetic only because no symmetry relates their sites."]}, "run_times": {"this_property": ["r²SCAN+U+rVV10 single point with electric field gradients (12 atoms, 240 k-points, spin-polarised): 37 s on 16 vCPUs (AMD EPYC).", "r²SCAN+U+rVV10 single point (12 atoms, 240 k-points, spin-polarised): 45 s on 16 vCPUs (AMD EPYC).", "Together these used 22 vCPU-minutes."]}}